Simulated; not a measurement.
{"formula": "K2ZnMnCl6", "space_group": "R-3", "property": "refractive index and optical absorption", "method": {"name": "r²SCAN+U by independent particles, moved to HSE06's gap, without excitons, local fields, phonons or spin–orbit coupling", "program": "dft", "known_error": "We have no test on magnets, and in our tests on 54 other crystals with direct gaps over 1.2 eV, it missed the refractive index measured below the gap by 3% on average."}, "notes": ["In a magnet one shift for all transitions is crude, and those within an ion's own shell, which colour many such crystals, are missing.", "The onsets share the error of HSE06's gap. We have no test on such magnets, and in our tests on 44 magnetic insulators of 3d metals HSE06 missed the measured gap by 0.7 eV on average.", "The remaining notes are on the crystal's structure and ground state.", "In our tests on five chlorides and bromides, the gap in r²SCAN with a U was up to 1.5 eV too narrow.", "r²SCAN+U can choose the wrong magnetic order, or give one to a crystal that really has none."], "caution": "Some of these results are doubtful; see the notes after them.", "values": {"refractive_index_at_long_wavelengths": 1.77, "electronic_permittivity": 3.12, "refractive_index_at_589_nm": 1.8, "refractive_index_at_589_nm_by_polarisation": {"across c": 1.8, "along c": 1.79}, "birefringence_at_long_wavelengths": 0.008, "birefringence_at_589_nm": 0.008, "abbe_number": 34, "onset_of_direct_absorption_at_1_per_μm_eV": 4.8, "onset_above_band_gap_eV": 1.0, "onset_of_direct_absorption_at_10_per_μm_eV": 5.17, "direct_absorption_at_589_nm_per_μm": 0, "efficiency_of_an_ideal_solar_cell_0.5_μm_thick_by_direct_absorption_percent": 0.0}, "structure": {"cell": {"a": 7.03, "c": 16.955}, "sites": [["K", "6c", 0, 0, 0.2495], ["Zn", "3a", 0, 0, 0], ["Mn", "3b", 0, 0, 0.5], ["Cl", "18f", 0.0053, 0.4506, 0.749]], "relaxed_in": "r²SCAN+U (U = 1.7 eV on Mn)", "starting_structure": "a calculated one from the Alexandria database"}, "ground_state": {"method": "r²SCAN+U", "program": "dft", "energy_above_hull_meV_per_atom": 37, "magnetic_order": "antiferromagnetic"}, "notes_on_the_results": {"notes": ["Every transition is moved up by 0.75 eV, which makes the least direct gap 3.80 eV, as in HSE06. That is also its band gap.", "The transition across r²SCAN+U's least direct gap is forbidden or nearly so: its Kane energy 2|p|²/m is under 0.01 eV. The first transition at that point whose mean Kane energy is 1 eV or more lies 1.15 eV higher.", "Direct absorption that is under 1 per μm, but can still matter in a thick piece, begins at the least direct gap of 3.80 eV.", "Some polarisation reaches 1 per μm at 4.72 eV, and at 4.84 eV all of them do, a spread of 0.11 eV. By axis, it is first reached at 4.80 eV across c and 4.79 eV along c.", "Up to 11 eV, the mean ε₂, smoothed by 0.1 eV, has peaks of 1.7 at 6.4 eV and 5.0 at 10.3 eV.", "The order of its spins splits polarisations that the given structure makes alike, so the spread of the onsets is unsure, and the birefringence may owe something to that order."]}, "run_times": {"this_property": ["HSE06 single point with band energies (20 atoms, 12 k-points, bands at 4 k-points, spin-polarised): 80 s on 16 vCPUs (Intel Xeon).", "r²SCAN+U single point with independent-particle optics (20 atoms, 108 k-points, 186 bands, k·p interpolation between the k-points, spin-polarised): 2.6 min on 16 vCPUs (Intel Xeon).", "r²SCAN+U single point with independent-particle optics (20 atoms, 108 k-points, 1 k-point for the optics, 50 empty bands, spin-polarised): 69 s on 16 vCPUs (AMD EPYC).", "Together these used 82 vCPU-minutes."]}}